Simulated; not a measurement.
{"formula": "Bi2ZnTiO6", "space_group": "I4mm", "property": "band gap", "method": {"name": "HSE06, without phonons or spin–orbit coupling, but for the values that name the coupling", "program": "dft", "known_error": "In our tests on 25 oxides of early transition metals to which it gave 2 to 4 eV, HSE06 missed the measured gap, mostly an edge of absorption, by 0.4 eV on average, and was usually too wide."}, "notes": ["The change that spin–orbit coupling makes to the gap is from HSE06 made self-consistent with it.", "Coordinates of k are in the reciprocal axes of the conventional cell."], "values": {"band_gap_eV": 2.72, "gap_type": "indirect", "valence_top_at": "zone-boundary point k = (0.5, 0.5, 0)", "conduction_bottom_at": "zone-boundary point k = (0, 0, 1)", "least_direct_gap_eV": 3.82, "least_direct_gap_at": "zone-boundary point k = (0, 0, 1)", "band_gap_with_spin_orbit_eV": 2.41, "least_direct_gap_with_spin_orbit_eV": 3.45}, "structure": {"cell": {"a": 5.288, "c": 9.523}, "sites": [["Bi", "4b", 0, 0.5, 0], ["Zn", "2a", 0, 0, 0.2315], ["Ti", "2a", 0, 0, 0.6988], ["O", "2a", 0, 0, 0.4289], ["O", "2a", 0, 0, 0.8843], ["O", "8c", 0.2497, 0.2497, 0.6404]], "relaxed_in": "r²SCAN", "starting_structure": "a calculated one from the Open Quantum Materials Database"}, "ground_state": {"method": "r²SCAN", "program": "dft", "energy_above_hull_meV_per_atom": 50, "band_gap_eV": 1.99, "band_gap_with_spin_orbit_eV": 1.71, "magnetic_order": "none"}, "notes_on_the_results": {"notes": ["The remaining notes are on the crystal's structure and ground state.", "Another structure of this formula, one from the Materials Project in space group Cm, lies 15 meV per atom below the crystal."]}, "run_times": {"this_property": ["HSE06 single point with band energies, 2 runs (10 atoms): 14 s (32 k-points, bands at 2 k-points) and 18 s (75 k-points, bands at 4 k-points) on 16 vCPUs (AMD EPYC).", "HSE06+SOC single point with band energies (10 atoms, 32 k-points, bands at 2 k-points): 75 s on 16 vCPUs (AMD EPYC).", "Together these used 29 vCPU-minutes."]}}